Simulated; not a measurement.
{"film": "amorphous InGaZnO₄ of low density (5.24 g/cm³)", "defect": "one added H", "method": "Plane-wave PAW DFT in VASP 6.6.1, with the potentials In_d, Ga_d_GW, Zn, O and H, at 450 eV, in a periodic amorphous cell of about 72 metal atoms, made self-consistent at the one k-point (¼, ¼, ¼). Each run begins with a rough one in PBEsol, which in a charged cell gives a BRMIX warning, as it starts from neutral atoms. Every run is a single point at a structure that r²SCAN relaxed in our DFT code, in a cell that a learned potential had quenched. A defect's structure is a minimum from a search about one site. It needn't be the lowest there, nor its charge the stable one. The cell has one defect for about 100 O, and a uniform background cancels any charge. Its O are matched to the perfect film's by the least movement, which also names any vacant site, and a distance from the defect is from the nearest of that site and its H. r²SCAN and LAK are meta-GGAs, and HSE06 is a screened hybrid. A shift is a core electron's binding energy, as XPS sees it, less its element's mean in the perfect cell. An initial-state shift has no hole, and is that of the depth of r²SCAN's 1s level, for the metals too. A shift with the hole comes from the cost in total energy of taking an electron from one atom's O 1s, In 3d, Ga 2p or Zn 2p shell and out of the cell, while the valence electrons relax, without spin, and the atoms and the other core electrons are held. That cost less the 1s level's depth is set against its mean over eight O, or two atoms of that metal, drawn at random from the perfect cell, and the difference is added to the initial-state shift. A defect's cell is aligned with the perfect one on the levels of the half of the atoms that lie furthest from the defect. The atoms described are any hydroxyl's O, the nearest metal to any H on metal and, where electrons are trapped, the nearby metal or pair of metals whose spheres gain most s electrons in r²SCAN. Beside an H, those must also match the metals that hold the electrons in our DFT code. If that leaves no O or no metal, the most changed one is added, which is that within 4 Å whose 1s level the defect moves most, up or down. In, Ga and Zn count as bonded to O within 2.65, 2.35 and 2.5 Å, and to H within 2.45, 2.2 and 2.25, and H to O within 1.3.", "film's_making": "The film is modelled by 8 cubic, periodic and stoichiometric cells of 168 atoms, with no surface and no hydrogen of their own. A learned potential cooled each from a melt, at 10 K/ps from 1,900 to 700 K, in a swollen box that it then released, which left it less dense, with wider voids. r²SCAN relaxed the cells to zero pressure, though a cube keeps a shear stress of about 1 GPa, and aged them: it put a vacancy (neutral, and +2) or a proton at each O, or a hydride beside each metal atom, relaxed, undid that and relaxed again, and kept any form that was over 0.04 eV lower with no O–O or metal–metal bond. A wider search can still find lower ones. A sputtered or ALD film isn't made so, and its structure may differ.", "known_errors": "An initial-state shift can have the wrong sign beside a defect: in our first 450 or so defects, r²SCAN's hole added 0.4 to 1.0 eV at a hydroxyl, and took 0.3 to 1.0 eV from a metal with trapped electrons, 0.2 ± 0.1 from a hydride's metal and 0.1 ± 0.2 from an O beside a vacancy. Beside a charged defect that was alone, with no free carriers, the shifts would be roughly 0.2 eV higher for each positive charge and lower for each negative one, which can be 100% of them, and that isn't added. The few drawn atoms leave the zero of the shifts with a hole unsure by about 0.04 eV, or 8% of a shift of 0.5 eV. In five defects' cells, a cutoff of 600 eV or four k-points moved r²SCAN's shifts by at most 0.01 eV, or 2% of their mean size. Between gases, such shifts were within about 5% of those of PySCF with all electrons, though each metal had only two or three gases. No larger cell was tried, and no second code has repeated a film.", "lab_check": "Against hydroxyls' measured O 1s shifts in eight crystalline hydroxides and oxyhydroxides, r²SCAN's were 14% (0.16 eV) off on average, mostly too small, which passes our bar of 25%. LAK's and HSE06's were 12% off. In amorphous InGaZnO₄, ZnGa₂O₄ and ZnAl₂O₄, seven separations of O 1s from a metal's line, less the same in that metal's own oxide, were 92% (0.23 eV) off in r²SCAN, which misses that bar, though the sources themselves scatter by 0.1 to 0.3 eV. The shifts of metal–metal bonds in GaSe and InSe had the right sign and were 33% too small, but are too few for a test. No shift at a vacancy or a hydride was checked.", "series": "XPS shifts: added H atoms in amorphous InGaZnO₄ of low density (5.24 g/cm³)", "cell": {"name": "cell 2, site 101", "atoms_with_no_defect": "In24 Ga24 Zn24 O96", "side_Å": 13.11, "film's_density_g/cm³": 5.24}, "charge": "−1", "hydrogen_is": "a hydroxyl", "atoms_within_4_Å_of_the_defect_or_described_below,_by_their_numbers_in_this_cell,_xyz_in_Å": "H 168: 0.00 0.00 0.00; O 73: 0.62 0.75 -0.08; O 114: -1.30 -1.19 -0.42; Zn 48: 1.60 0.71 -1.78; In 13: -0.37 2.61 0.31; In 18: -0.19 -2.13 -1.89; O 78: 1.66 -1.33 -2.00; Zn 56: -2.77 -0.26 -1.24; O 101: -2.60 1.58 -0.46; O 134: -1.04 2.11 2.21; In 6: -2.36 -2.10 1.18; O 164: 0.73 2.97 -1.45; In 20: 3.54 -1.30 0.17; O 85: 0.60 0.99 -3.60; O 108: -2.20 -0.93 3.08; O 123: -0.91 -3.70 0.98", "about_this_form": ["This form is a minimum in r²SCAN, but not in HSE06. Relaxing it in HSE06 in our DFT code led to another structure, with a move of 0.6 Å. All values here, HSE06's included, are at r²SCAN's structure.", "In r²SCAN this form's highest filled level lies over the conduction edge or within 0.3 eV of it, so in a larger cell the band may take its electrons.", "Its H is bonded as at charge +1, and metals nearby trap the two further electrons. Except in Ga-rich films with no In, such forms nearly always lie over their site's form at +1 in HSE06, even with the Fermi level at the conduction edge."], "atoms": [{"line": "O 1s of atom 73", "is": "a hydroxyl's O", "neighbours_(and_how_many_O_each_metal_has)": "Zn at 1.97 Å (5 O), In at 2.14 Å (6 O); H at 0.978 Å", "from_the_defect_Å": 0.98, "in_the_perfect_film": "Zn at 1.97 Å (5 O), In at 2.04 Å (4 O), In at 2.16 Å (5 O)", "moved_from_there_Å": 2.32, "initial-state_shift_in_r²SCAN_eV": -0.48, "of_which_the_change_from_the_perfect_film_eV": -0.21, "shift_with_the_hole_eV": {"r²SCAN": 0.05, "LAK": 0.12, "HSE06": 0.0}}, {"line": "In 3d of atom 20", "is": "a metal with a share of the trapped electrons", "neighbours": "O at 2.13, 2.29 and 2.50 Å; nearest metal Zn at 3.02 Å", "from_the_defect_Å": 3.78, "in_the_perfect_film": "O at 2.04, 2.05, 2.16 and 2.28 Å; nearest metal Zn at 3.01 Å", "moved_from_there_Å": 0.25, "s_electrons_gained_in_r²SCAN": 0.27, "initial-state_shift_in_r²SCAN_eV": -0.37, "of_which_the_change_from_the_perfect_film_eV": -0.83, "shift_with_the_hole_eV": {"r²SCAN": -1.25, "LAK": -1.21, "HSE06": -1.45}}], "other_atoms_within_4_Å": {"columns": "the atom (and its neighbours), its distance from the defect in Å, its initial-state shift in r²SCAN, and the change in that from the perfect film, in eV", "rows": ["O 114 (In2Zn) 1.82 -0.19 0.08", "Zn 48 (5 O) 2.50 -0.36 0.03", "In 13 (6 O, was 5 O) 2.65 -0.59 -0.56", "In 18 (4 O) 2.85 0.10 -0.08", "O 78 (In2Zn) 2.92 -0.44 -0.26", "Zn 56 (4 O) 3.04 0.17 -0.10", "O 101 (InGa2Zn) 3.07 0.49 -0.22", "O 134 (InGaZn) 3.23 -1.07 -0.26", "In 6 (6 O) 3.37 0.08 0.03", "O 164 (In2Zn2) 3.39 -0.78 -0.88", "O 85 (In2Zn2) 3.78 -0.35 -0.06", "O 108 (In2Ga) 3.89 0.27 -0.03", "O 123 (In3Ga, was In3) 3.94 -0.34 -0.01"]}, "initial-state_shifts_in_r²SCAN_of_the_cell's_95_O_other_than_a_hydroxyl's": {"mean_change_from_the_perfect_film_of_the_8_within_4_Å_eV": -0.21, "greatest_eV": {"here": 0.86, "at_the_same_sites_in_the_perfect_film": 0.97}, "number_over_+0.8_eV": {"here": 2, "at_the_same_sites_in_the_perfect_film": 1}}, "rough_addition_to_the_shifts_beside_the_defect_if_it_were_alone,_with_no_background_or_free_carriers,_as_a_point_charge_in_the_film's_calculated_static_permittivity_eV": -0.26, "mean_seconds_for_one_hole_on_16_vCPUs,_with_the_last_two_starting_from_r²SCAN's_orbitals": {"the start in PBEsol": 335, "r²SCAN": 570, "LAK": 676, "HSE06": 3168}, "run_times": ["r²SCAN ground state, with core levels and field gradients, in VASP, 2 runs (168 to 169 atoms): 488 to 1,088 s each on 16 vCPUs (AMD EPYC).", "single points with a core hole in r²SCAN, then LAK, then HSE06, in VASP, 2 runs (169 atoms): 4,358 to 5,144 s each on 16 vCPUs (AMD EPYC, Intel Xeon).", "LAK ground state, with core levels and field gradients, in VASP (169 atoms): 514 s on 16 vCPUs (AMD EPYC).", "HSE06 ground state, with core levels and field gradients, in VASP (169 atoms): 3,365 s on 16 vCPUs (Intel Xeon)."]}